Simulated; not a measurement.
{"property": "adsorption energy", "adsorbate": "InCl3", "adsorbate_name": "indium trichloride", "adsorbate_formula": "Cl3In", "surface": "α-quartz SiO₂(0001) with 9.7 geminal silanols per nm²", "series": ["Adsorption of the compounds MCl3 on α-quartz SiO₂(0001) with 9.7 geminal silanols per nm², changing the central atom M", "Adsorption of InCl3 on hydroxylated SiO₂, changing its form and face"], "definition": "The energy of the slab with one adsorbate, less those of the relaxed clean slab and the free adsorbate, so that a negative one means binding. It has no zero-point, thermal or spin–orbit term.", "method": "Plane-wave PAW DFT, with a dipole correction and Gaussian smearing of 0.01 eV, extrapolated to none. r²SCAN+rVV10 relaxed the slabs at a cutoff of 570 eV with the Γ point. rev-vdW-DF2, RPBE-D3, HSE06-D3 and ωB97M-V are self-consistent single points on those structures, at 510 eV (570 for ωB97M-V). D3 is the dftd3 library's, with zero damping for RPBE and Becke–Johnson damping for HSE06. The free adsorbate is in a box, at Γ. The DFT code's cutoffs are the middle of a smooth edge, and its single points have its search for lower electronic states. The slab's runs have no spin, and that with the adsorbate was tested for a magnetic state.", "slab": "The slab was cut from the bulk crystal, with five planes of Si. Its lowest layers are held at the bulk's places, and their cut bonds are capped with OH. Its top was annealed with the learned potential PET-MAD-S 1.6, and r²SCAN+rVV10 then chose among several forms. Its cell has 35 Si, 84 O and 28 H, and one adsorbate on one side, which is 0.70 per nm².", "search": "The learned potential PET-MAD with D3 and another learned potential proposed poses from 208 starts and 48 further moves. DFT took a few steps in 10 trials, and went on to relax 4. The search was for the whole molecule, and didn't look for its reactions, whose products may lie much lower. Starts were put in contact, so a barrier may lie between the gas and a structure here.", "known_errors": "Against 14 measured energies of small molecules on hydroxylated silica, r²SCAN+rVV10 failed our check. It missed them by 0.51 eV on average (95% of their mean), mostly binding too strongly, and changes between like cases by 0.30 eV (326%). The other methods' errors in the energies were 83% in rev-vdW-DF2, 78% in RPBE-D3, 101% in HSE06-D3 and 93% in ωB97M-V. All but one of those cases set a powder against the best site of a small patch of glass, which has deep hollows and strained Si. They leave out additions across a Si–O bond, by a rule made after the first results. On quartz, the one crystal, r²SCAN+rVV10's error was 5%. None of those adsorbates had Cl or In. In 76 adsorptions of molecules on silicon and, less often, its oxide and nitride, mostly weak ones, the mean differences from our values corrected to CCSD(T) were 8% (0.05 eV) for r²SCAN+rVV10, 10% for rev-vdW-DF2, 12% for ωB97M-V, 15% for RPBE-D3 and 17% for HSE06-D3. In 70 random cases, two searches that were at least as thorough as this one differed by over 0.05 eV in five (by up to 1.2 eV, or about 50%), and in a sixth only one of them found a minimum with the molecule whole. So a lower structure is missed in a few per cent or more. In 25 cases, 1.3 to 2 times the area moved the energy by 0.02 eV on average (1%), and 0.19 at most. In 27 cases on nine crystalline faces, a slab half as thick again moved it by 0.01 eV on average (1%) and 0.08 at most, but on rutile TiO₂(110) the thickness moved it by up to 0.3 eV (12%).", "notes": ["The energies count from a single molecule, but its vapour can be largely dimers or larger clusters, from which it would bind less strongly."], "adsorption_energy_eV": {"r²SCAN+rVV10": -1.3, "rev-vdW-DF2": -1.04, "RPBE-D3": -0.9, "HSE06-D3": -1.3, "ωB97M-V": -1.26}, "agreement": "The 5 functionals agree on the sign. They span 0.40 eV, or 31% of r²SCAN+rVV10's value.", "log10_of_the_desorption_rate_per_s": {"about": "Only an estimate, which takes the binding energy for the barrier. Its prefactor of 1e16 per second is assumed, and could be off by two or three powers of ten. Each 0.1 eV of error in the energy is about another, and r²SCAN+rVV10 mostly binds too strongly, so the true rate is probably higher, and may lie outside the range. A reaction may come first.", "150 °C": {"r²SCAN+rVV10": 1, "range_over_the_functionals": [1, 5]}, "300 °C": {"r²SCAN+rVV10": 5, "range_over_the_functionals": [5, 8]}}, "in_r²SCAN+rVV10": {"geometry": {"about": "A bond here is a distance within 0.4 Å of the sum of two covalent radii, or 0.3 Å with H.", "binding": "Its In is bonded to 1 O of the surface. It accepts 1 hydrogen bond.", "bonds_to_the_surface": {"adsorbate In (which had bonds to 3 Cl) to surface O (which had bonds to 1 H and 1 Si)": {"ang": [2.21], "bond_index_ICOBI": [0.32]}}, "hydrogen_bonds_ang": [{"surface O–H···Cl": 2.23}], "height_of_its_lowest_In_over_the_outermost_O_ang": 2.12, "its_most_changed_bonds_free_and_adsorbed_ang": {"In–Cl": [[2.298, 2.362], [2.298, 2.336], [2.298, 2.313]]}, "angles_free_and_adsorbed_deg": {"at its bonded In": [[120.0, 120.0, 120.0], [109.8, 119.7, 123.8]]}, "largest_move_in_the_slab_but_for_H_ang": {"O": 0.41}, "shortest_distance_to_its_periodic_images_ang": 9.1}, "parts_of_the_energy_eV": {"straining_the_slab": 0.47, "straining_the_adsorbate": 0.17, "joining_the_two_in_those_shapes": -1.94}, "rVV10's_term_within_the_whole_eV": -0.33, "bader_charges_e": {"net_on_the_adsorbate's_atoms": -0.04, "at_its_closest_bonds_before_and_after": {"adsorbate In (which had bonds to 3 Cl)": [1.62, 1.72], "surface O (which had bonds to 1 H and 1 Si)": [-1.5, -1.49]}}, "dipole_of_the_free_adsorbate_debye": 0.0, "shift_of_the_vacuum_level_on_adsorption_eV": 0.43, "vibrations": {"about": "Harmonic and unscaled. The slab is fixed but for atoms bonded to the adsorbate (unless 6.5 or more times as heavy as their partner), so some modes are partly the slab's. The zero-point change is with all of it fixed. The adsorbed list has only modes with over 12% of their kinetic energy on the adsorbate, so it may lack the In–O stretching against the surface, in which mostly the slab's lighter atom moves. Modes against the surface are rough, and those under 100 cm⁻¹ aren't listed.", "free_per_cm": [392, 392, 344], "adsorbed_per_cm": [379, 347, 323, 134, 121], "change_of_zero_point_energy_on_adsorption_eV": 0.02}, "other_relaxed_structures": [{"binding": "Its In is bonded to 1 O of the surface. It accepts 1 hydrogen bond.", "closest_bonds": ["adsorbate In (which had bonds to 3 Cl) to surface O (which had bonds to 1 H and 1 Si), 2.20 Å"], "energy_from_the_same_zero_eV": -1.24}], "structure": {"about": "In Å, from the slab's nearest atom, with z along the outward normal.", "cell_ang": [[12.878, 0.0, 0.0], [-6.439, 11.153, 0.0], [0.0, 0.0, 30.0]], "adsorbate": ["In 0.39 0.19 2.17", "Cl -1.72 -0.35 2.95", "Cl 1.28 2.35 2.21", "Cl 2.14 -1.39 2.33"], "nearest_atoms_of_the_slab": ["O 0.00 0.00 0.00", "H 3.24 0.09 1.09", "H -0.26 -0.96 -0.14", "H 3.70 2.35 0.19", "O 3.60 0.56 0.31", "Si -0.49 1.31 -0.88", "H 1.48 5.13 0.26", "O -1.40 2.24 0.10", "H -0.96 3.95 0.10", "O -0.42 -2.54 0.06", "H 4.64 -2.51 0.04", "O 0.84 2.08 -1.34", "H -2.35 2.02 0.14", "O 4.10 3.19 -0.11", "H -1.37 -2.78 0.11", "O 2.43 5.35 0.20", "O -0.53 4.80 -0.13", "H 3.30 -4.39 0.21", "O 5.07 -1.66 -0.18", "O 1.80 -2.62 -1.33"]}}, "orbital_levels_from_the_vacuum_eV": {"about": "A thin slab's edges differ from a thick crystal's, and may be those of either face. An empty level within 1.2 eV of the vacuum is left out.", "r²SCAN+rVV10": {"clean_slab_over_the_whole_zone": {"highest_filled": -8.37, "lowest_empty": -1.91}, "free_adsorbate": {"highest_filled": -8.33, "lowest_empty": -3.54}, "with_the_adsorbate_on_the_mesh": {"highest_filled": -8.26, "lowest_empty": -3.09, "shares_of_those_on_the_adsorbate": [0.97, 0.85]}}, "HSE06": {"clean_slab_over_the_whole_zone": {"highest_filled": -9.29, "lowest_empty": -1.64}, "free_adsorbate": {"highest_filled": -9.03, "lowest_empty": -3.3}, "with_the_adsorbate_on_the_mesh": {"highest_filled": -8.92, "lowest_empty": -2.79, "shares_of_those_on_the_adsorbate": [0.98, 0.84]}}}, "runs_below": "They are those on the slab with its adsorbate, and any that ran out of memory. The references' had like inputs, and are left out with their warnings. The first steps were stopped after six on purpose, which the DFT code can call a failure.", "run_times": ["relaxations with a learned potential, and not DFT (151 atoms): 29 s on one shared H100.", "search for poses with the learned potential PET-MAD-S 1.6.0 and D3 (151 atoms): 1,552 s on 16 vCPUs (AMD EPYC).", "r²SCAN+rVV10 first steps from several poses in the DFT code, 3 runs (151 atoms): 161 to 859 s each on 8 vCPUs (AMD EPYC, Intel Xeon).", "r²SCAN+rVV10 relaxation, 4 runs (151 atoms): 292 to 527 s each on 8 vCPUs (Intel Xeon).", "r²SCAN+rVV10 forces at displaced structures, for vibrations, in the DFT code (151 atoms): 1,636 s on 8 vCPUs (Intel Xeon).", "r²SCAN+rVV10 single point, 2 runs (151 atoms): 172 to 188 s each on 8 vCPUs (AMD EPYC).", "rev-vdW-DF2 and RPBE single points (151 atoms): 33 s on 8 vCPUs (AMD EPYC).", "HSE06 single point (151 atoms): 255 s on 8 vCPUs (AMD EPYC).", "run in the DFT code that needed more memory: 636 s on 8 vCPUs (Intel Xeon).", "ωB97M-V single point (151 atoms): 1,705 s on 16 vCPUs (Intel Xeon)."]}